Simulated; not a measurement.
{"formula": "Mn3Rh", "space_group": "Immm", "property": "plasma frequency and Fermi velocity", "method": {"name": "r²SCAN", "program": "The DFT code and BoltzTraP2 26.3.1", "known_error": "In our tests on 28 metals, its plasma frequencies missed the measured ones by 13% in the median and were mostly too high, most of all in the magnets Fe and FeSn, at 1.7 and 2.6 times the measured."}, "notes": ["BoltzTraP2 interpolated the bands from 304 irreducible k-points. The sums over the Fermi surface are at 300 K, without spin–orbit coupling. The plasma frequency is Drude's, unscreened. All electrons are taken to have one mean free path λ, which isn't calculated. Correlations that make electrons heavier are left out.", "These are the figures of the magnetic order that is given, and can change much with that order.", "The remaining notes are on the crystal's structure and ground state.", "r²SCAN can give a metal moments that are too large, or that the real one lacks, and can choose the wrong order.", "r²SCAN's large moments on Mn made several metals' volumes over 5% too large in our tests."], "values": {"plasma_frequency_eV": 3.77, "rms_fermi_velocity_1e5_m_per_s": 3.73, "resistivity_times_mean_free_path_1e-16_ohm_m2": 14.4, "lowest_plasma_frequency_eV": 2.81, "highest_plasma_frequency_eV": 5.02, "resistivity_times_mean_free_path_along_best_axis_1e-16_ohm_m2": 7.34, "resistivity_times_mean_free_path_along_worst_axis_1e-16_ohm_m2": 33.0}, "structure": {"cell": {"a": 3.668, "b": 3.921, "c": 7.801}, "sites": [["Mn", "2a", 0, 0, 0], ["Mn", "4j", 0.5, 0, 0.2442], ["Rh", "2c", 0.5, 0.5, 0]], "relaxed_in": "r²SCAN", "starting_structure": "a calculated one from the Alexandria database"}, "ground_state": {"method": "r²SCAN", "program": "dft", "energy_above_hull_meV_per_atom": 17, "magnetic_order": "antiferromagnetic"}, "notes_on_the_results": {"notes": ["The plasma frequency is 5.02 eV along a, 3.08 along b and 2.81 along c, with a root mean square of 3.77. On their own k-mesh, these sums have 0.55 states per eV and atom at the Fermi level.", "The resistivity times λ is 7.34 × 10⁻¹⁶ Ω m² along a, 23.6 along b and 33.0 along c, with a harmonic mean of 14.4.", "The remaining notes are on the crystal's structure and ground state.", "The crystal's relaxation began in space group I4/mmm with 4 atoms in the primitive cell, and didn't keep that symmetry.", "The crystal lies 17 meV per atom above another structure of this formula, a measured one (COD 1523211) in space group Pm-3m."]}, "run_times": {"this_property": ["r²SCAN single point with band energies, 3 runs (8 atoms, 800 k-points, spin-polarised): from 18 s (bands at 125 k-points) to 44 s (bands at 320 k-points) on 16 vCPUs (Intel Xeon), summing to 90 s.", "BoltzTraP2, band interpolation and Boltzmann transport, 2 runs (8 atoms, 12 bands): 6 s (125 irreducible k-points) and 7 s (304 irreducible k-points) on 4 vCPUs (AMD EPYC).", "Together these used 25 vCPU-minutes."]}}